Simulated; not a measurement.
{"formula": "RbTlMoS4", "space_group": "Cmcm", "property": "spin–orbit splittings at the band edges", "method": {"name": "r²SCAN with spin–orbit coupling", "program": "dft", "known_error": "In our tests on 11 semiconductors with no atom heavier than tellurium, r²SCAN's split-off energies were typically 5% under the measured ones (in Carrier and Wei, arXiv:cond-mat/0403409), while its gaps are usually too narrow, and its spin splittings have had only one test against measurement (Sakano et al., arXiv:1205.3005)."}, "notes": ["The bands, and so the gap, were made self-consistent with spin–orbit coupling, with no atom moved.", "The crystal has an inversion, which with time reversal keeps every level twofold, so no band's spins are split.", "Coordinates of k are in the reciprocal axes of the conventional cell.", "The remaining notes are on the crystal's structure and ground state.", "Without spin–orbit coupling, a narrow gap in r²SCAN+rVV10 of a compound of Sb, Te, Hg or Tl can be too wide as well as too narrow."], "structure": {"cell": {"a": 7.069, "b": 11.903, "c": 10.226}, "sites": [["Rb", "4c", 0, 0.2929, 0.25], ["Tl", "4a", 0, 0, 0], ["Mo", "4c", 0, 0.639, 0.25], ["S", "8f", 0, 0.2551, 0.5763], ["S", "8g", 0.2526, 0.5314, 0.25]], "relaxed_in": "r²SCAN+rVV10", "starting_structure": "a calculated one from the Alexandria database"}, "values": {"r²SCAN_gap_without_the_coupling_eV": 0.92, "r²SCAN_gap_with_the_coupling_eV": 0.88, "valence_top_at": "Γ", "conduction_bottom_at": "zone-boundary point k = (0, 1, 0)", "valence_spin_splitting_meV": 0, "valence_spin_splitting_coefficient_α_eV_Å": 0, "conduction_spin_splitting_meV": 0, "conduction_spin_splitting_coefficient_α_eV_Å": 0}, "ground_state": {"method": "r²SCAN+rVV10", "program": "dft", "energy_above_hull_meV_per_atom": 84, "magnetic_order": "none"}, "notes_on_the_results": {"notes": ["Without the coupling, neither edge is a threefold level that lies clear of the other bands, so no split-off energy is given."]}, "run_times": {"this_property": ["r²SCAN single point, 2 runs (14 atoms): 10 s (24 k-points) and 15 s (96 k-points) on 4 vCPUs (Intel Xeon).", "r²SCAN single point with band energies (14 atoms, 63 k-points, bands at 71 k-points): 21 s on 16 vCPUs (Intel Xeon).", "r²SCAN single point with band energies (14 atoms, 63 k-points, bands at 8 k-points): 9 s on 4 vCPUs (Intel Xeon).", "r²SCAN+SOC single point with band energies (14 atoms, 48 k-points, with a search for the band edges over many further k-points): 22 s on 16 vCPUs (Intel Xeon).", "Together these used 14 vCPU-minutes."]}}